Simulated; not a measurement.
{"formula": "CsVSbI6", "space_group": "P312", "property": "effective masses", "method": {"name": "r²SCAN+U+rVV10 without spin–orbit coupling or phonons, as the bare bands' conductivity masses, averaged over each edge's carriers at 300 K", "program": "The DFT code and BoltzTraP2 26.3.1"}, "notes": ["A carrier's mass is the harmonic mean over directions.", "The distance to the next band is the least at one k-point, among the states within 0.1 eV of the edge.", "The masses are averaged over magnetic domains.", "Spin–orbit coupling on its heavy atoms can change the masses markedly.", "The moments are held in their order, which a real crystal may have lost at 300 K. Another order, even of nearly the same energy, can halve or double a heavy mass.", "These masses can depend strongly on the U, and with the same U two codes differed by a quarter in one of our tests. Real carriers in such a crystal may hop as small polarons, which are left out.", "The remaining notes are on the crystal's structure and ground state.", "In our tests on five chlorides and bromides, the gap in r²SCAN with a U was up to 1.5 eV too narrow.", "With spin–orbit coupling a gap in r²SCAN+U+rVV10 is usually too narrow, so it needn't be nearer the real one than the gap without.", "r²SCAN+U+rVV10 can choose the wrong magnetic order, or give one to a crystal that really has none."], "caution": "Some of these results are doubtful; see the notes after them.", "structure": {"cell": {"a": 7.522, "c": 8.62}, "sites": [["Cs", "1a", 0, 0, 0], ["V", "1d", "1/3", "2/3", 0.5], ["Sb", "1f", "2/3", "1/3", 0.5], ["I", "6l", 0.0162, 0.369, 0.6962]], "relaxed_in": "r²SCAN+U+rVV10 (U = 1 eV on V)", "starting_structure": "a calculated one from the Alexandria database"}, "values": {"electron_mass_mₑ": 2.3, "electron_masses_by_direction_mₑ": {"in the ab plane": 2.3, "along c": 2.5}, "electron_density_of_states_mass_mₑ": 4.0, "effective_density_of_conduction_states_at_300_K_per_cm3": 2e+20, "distance_to_the_next_conduction_band_of_its_spin_eV": 0.01, "hole_mass_mₑ": 17, "hole_masses_by_direction_mₑ": {"in the ab plane": 14, "along c": 32}, "hole_density_of_states_mass_mₑ": 12, "effective_density_of_valence_states_at_300_K_per_cm3": 1e+21, "distance_to_the_next_valence_band_of_its_spin_eV": 0.02}, "ground_state": {"method": "r²SCAN+U+rVV10", "program": "dft", "energy_above_hull_meV_per_atom": 72, "magnetic_order": "antiferromagnetic", "kind_of_order_is_decided_in_this_method": false}, "notes_on_the_results": {"notes": ["The magnetic cell is twice as large as the crystal's primitive cell. That folds the bands, so the next band can be the same one, brought from another wavevector.", "The remaining notes are on the crystal's structure and ground state.", "The magnetic order is undecided, since the lowest states are too close to rank with confidence. The spins lie 7.5 Å or more apart and hardly couple, so they would be paramagnetic at all but the lowest temperatures.", "The gap depends on the order: in r²SCAN+U+rVV10 and on the same k-points, another state, with a net moment of 3.0 μB per formula unit, has a gap that is 0.14 eV narrower.", "The ground state's band edges weren't searched for again with spin–orbit coupling, so its gap with that may be too wide."], "on_the_method": {"known_error": "We have no test on magnets or on bands as narrow as its holes', whose masses depend strongly on the functional and the U, and whose real carriers often hop as small polarons."}}, "run_times": {"this_property": ["r²SCAN+U+rVV10 single point with band energies, 6 runs (18 atoms, 96 k-points, spin-polarised): from 1.8 min (bands at 2 k-points) to 13 min (bands at 320 k-points) on 16 vCPUs (Intel Xeon), summing to 46 min.", "BoltzTraP2, band interpolation and Boltzmann transport (18 atoms, 18 bands, 417 irreducible k-points): 4 s on 4 vCPUs (AMD EPYC).", "Together these used 12 vCPU-hours."]}}